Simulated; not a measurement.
{"formula": "Sr2Ir3AuGe4", "space_group": "P-4m2", "property": "relaxed structure and formation energy", "method": {"name": "r²SCAN", "program": "dft", "known_error": "On alloys and other crystals with few anions or none in our tests, it missed measured formation enthalpies by 0.05 eV per atom and volumes by 1.5% on average. Its competing phases and elements may have used any of our builds. Put on one zero, their energies agreed within 0.13 meV per atom in nine of ten, but about one magnetic run in fifty ended in another state."}, "notes": ["A learned potential took the relaxation's first steps, and DFT finished it. No distortion of lower symmetry was looked for, except any that an order of spins or orbitals brings, so the crystal may be unstable against one.", "The values with spin–orbit coupling rest on a further run, with no atom moved. All the others leave it out.", "The hull is built from a list of measured and predicted phases of these elements, in the same method. Most of those were relaxed by a learned potential and then loosely by DFT, which in a few left the potential's cell as it was.", "In our tests the cohesive energies of 22 transition metals missed by 0.4 eV per atom on average, and a compound carries its elements' errors in proportion.", "The states at the Fermi level are averaged over about 0.1 eV.", "A label such as Ir1 counts that element's sites, in the structure's order.", "The formation energy is relative to fcc Sr (ferromagnetic in r²SCAN, unlike the real metal; the moments lower that metal by about 8 meV per Sr atom), fcc Ir, fcc Au and diamond Ge.", "Our list of phases has no other structure of this formula, so none was compared."], "structure": {"cell": {"a": 4.37, "c": 10.166}, "sites": [["Sr", "2g", 0, 0.5, 0.2553], ["Ir", "1a", 0, 0, 0], ["Ir", "2g", 0, 0.5, 0.6214], ["Au", "1b", 0.5, 0.5, 0], ["Ge", "1c", 0.5, 0.5, 0.5], ["Ge", "1d", 0, 0, 0.5], ["Ge", "2g", 0, 0.5, 0.8647]], "relaxed_in": "r²SCAN", "before_relaxation": {"source": "a calculated one from the Alexandria database", "space_group": "P-4m2", "cell": {"a": 4.415, "c": 10.243}, "sites": [["Sr", "2g", 0, 0.5, 0.2556], ["Ir", "1a", 0, 0, 0], ["Ir", "2g", 0, 0.5, 0.6206], ["Au", "1b", 0.5, 0.5, 0], ["Ge", "1c", 0.5, 0.5, 0.5], ["Ge", "1d", 0, 0, 0.5], ["Ge", "2g", 0, 0.5, 0.8644]]}}, "values": {"formation_energy_eV_per_atom": -0.56, "energy_above_hull_meV_per_atom": 110, "cohesive_energy_eV_per_atom": 4.95, "band_gap_eV": 0.0, "states_at_fermi_level_per_eV_per_atom": 0.59, "unenhanced_sommerfeld_coefficient_mJ_per_K2_per_mol_of_atoms": 1.38, "density_g_per_cm3": 10.6, "volume_Å3_per_atom": 19.42, "magnetic_order": "none", "formation_energy_with_spin_orbit_eV_per_atom": -0.555, "band_gap_with_spin_orbit_eV": 0.0, "states_at_fermi_level_with_spin_orbit_per_eV_per_atom": 0.59, "dimensions_of_bonding": 3, "is_polar": false, "nearest_neighbours_Å": {"Ir–Ge": 2.47, "Au–Ge": 2.58, "Sr–Ge": 3.31}, "neighbours": {"Sr": "8 Ge (4 at 3.31 and 4 at 3.32 Å), 6 Ir (4 at 3.33 and 2 at 3.39 Å) and 2 Au at 3.39 Å [1 more Ge at 3.97 Å]", "Ir1": "4 Ge at 2.58 Å, 4 Au at 3.09 Å and 4 Sr at 3.39 Å", "Ir2": "5 Ge (1 at 2.47 and 4 at 2.51 Å) and 4 Sr at 3.33 Å", "Au": "4 Ge at 2.58 Å, 4 Ir at 3.09 Å and 4 Sr at 3.39 Å", "Ge1 and Ge2": "4 Ir at 2.51 Å, 4 Ge at 3.09 Å and 4 Sr at 3.31 Å", "Ge3": "3 Ir (1 at 2.47 and 2 at 2.58 Å), 2 Au at 2.58 Å and 4 Sr at 3.32 Å [1 more Sr at 3.97 Å]"}, "shortest_distances_of_other_pairs_Å": {"Ir–Ir": 3.96}, "lowest_mixture_of_other_formulas": [{"formula": "SrIr2Ge2", "space_group": "I4/mmm", "share_of_atoms": 0.75, "formation_energy_eV_per_atom": -0.721, "structure_is_from": "the Materials Project"}, {"formula": "SrAu2Ge2", "space_group": "I4/mmm", "share_of_atoms": 0.25, "formation_energy_eV_per_atom": -0.514, "structure_is_from": "the Materials Project"}], "energy_above_that_mixture_meV_per_atom": 110}, "notes_on_the_results": {"notes": ["No lower state came from starting with parallel or opposed spins."]}, "run_times": {"relaxation_and_ground_state": ["The learned potential PET-MAD, first guess at the structure, which DFT may not use (10 atoms): 15 s on 4 vCPUs (AMD EPYC).", "r²SCAN single point, 9 runs (10 atoms): from 13 s (192 k-points, light settings) to 50 s (192 k-points, spin-polarised, light settings) on 4 vCPUs (Intel Xeon), summing to 4.6 min.", "r²SCAN single point, 3 runs (20 atoms, spin-polarised, light settings): from 19 s (98 k-points) to 53 s (128 k-points) on 16 vCPUs, summing to 92 s.", "r²SCAN relaxation (10 atoms, 196 k-points, 5 steps): 45 s on 4 vCPUs (Intel Xeon).", "r²SCAN relaxation (10 atoms, 432 k-points, 5 steps): 16 s on 16 vCPUs (AMD EPYC).", "r²SCAN single point with band energies (10 atoms, 256 k-points, bands at 115 k-points): 20 s on 16 vCPUs (Intel Xeon).", "r²SCAN single point with density of states (10 atoms, 147 k-points, 1,176-point k-mesh for the density of states): 12 s on 16 vCPUs (AMD EPYC).", "r²SCAN+SOC single point with density of states (10 atoms, 147 k-points, 1,176-point k-mesh for the density of states): 24 s on 16 vCPUs (AMD EPYC).", "Together these used 66 vCPU-minutes."]}}